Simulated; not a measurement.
{"formula": "K2MoO2S2", "space_group": "C2/c", "property": "Bader charges", "method": {"name": "r²SCAN+rVV10, with Bader's analysis of the density", "program": "our DFT code", "known_error": "In our tests on over 100 crystals, our DFT code's and VASP's mean charges of an element differed by 0.01 e in the median, and by about 0.3 e at most, in perchlorates, where our DFT code's match a calculation with all the electrons."}, "notes": ["A Bader charge is not an oxidation state: in a salt it's usually smaller, and in an alloy it also counts how the atoms share the space.", "Our own script averages the atoms' charges, and gives any maximum of the density on a bond between two like atoms of a non-metal or metalloid to those atoms.", "The remaining notes are on the crystal's structure and ground state.", "The gap in r²SCAN+rVV10 is typically 20 to 30% too narrow, by our tests."], "values": {"mean_charges_e": {"K": 0.86, "Mo": 2.19, "O": -1.03, "S": -0.92}, "mean_basin_volumes_Å3": {"K": 20.5, "Mo": 12.5, "O": 17.7, "S": 34.1}}, "structure": {"cell": {"a": 10.937, "b": 7.058, "c": 9.467, "beta": 120.68}, "sites": [["K", "8f", 0.2066, 0.0541, 0.3345], ["Mo", "4e", 0, 0.5731, 0.25], ["O", "8f", 0.1537, 0.4344, 0.3295], ["S", "8f", 0.0168, 0.24, 0.9475]], "relaxed_in": "r²SCAN+rVV10", "starting_structure": "a calculated one from the Materials Project"}, "ground_state": {"method": "r²SCAN+rVV10", "program": "our DFT code", "energy_above_hull_meV_per_atom": 0, "magnetic_order": "none"}, "run_times": {"this_property": ["Our DFT code, r²SCAN+rVV10 single point with Bader charges (14 atoms, 144 k-points): 17 s on 16 vCPUs (AMD EPYC)."]}}